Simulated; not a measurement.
{"formula": "BaIr2Al5", "space_group": "Immm", "property": "optical response and colour of a metal", "method": {"name": "r²SCAN", "program": "dft", "known_error": "In our tests on 21 metals, its reflectance near 633 nm missed the measured one by 4 percentage points in the median, but by 19 to 28 in copper, TiN and AuAl₂, and in an earlier test by 38 in VN."}, "notes": ["The spectrum is that of independent particles, without local fields or spin–orbit coupling. The free electrons' damping isn't calculated, but taken as 0.1 eV. The transitions between bands are smeared by 0.1 eV, and their lifetimes, which would smooth peaks and dips, are left out.", "A reflectance is a flat surface's at normal incidence, and the colour is that of its mirror reflection in daylight. They and ε are means over polarisations. The film is free-standing and has that mean ε, and the sunlight is AM1.5G. The sphere is far smaller than the wavelength, and a value for a range is a mean over photon energy.", "The lowest plasmon is taken as the first energy at which ε₁ rises through zero with an ε₂ under 2, or under 5 if that zero is sharp. The strongest peak of energy loss can lie far higher. Over 8 eV ε₁ often grazes zero, so the plasmon can be many eV wide, and another zero could have counted. Its energy hasn't been tested against measurement."], "structure": {"cell": {"a": 4.247, "b": 7.249, "c": 10.876}, "sites": [["Ba", "2a", 0, 0, 0], ["Ir", "4j", 0.5, 0, 0.2851], ["Al", "2d", 0.5, 0, 0.5], ["Al", "8l", 0, 0.1871, 0.3147]], "relaxed_in": "r²SCAN", "starting_structure": "a calculated one from the Alexandria database"}, "values": {"unscreened_plasma_energy_of_free_electrons_eV": 4.24, "least_unscreened_plasma_energy_over_polarisations_eV": 2.99, "polarisation_of_plasmon_and_onset": "along a", "lowest_plasmon_eV": 13.15, "interband_onset_eV": null, "reflectance_percent": {"450 nm": 37, "550 nm": 42, "633 nm": 53, "650 nm": 54}, "permittivity_at_633_nm": {"ε1": -3.2, "ε2": 10}, "interband_ε2": {"0.5 eV": 36, "0.75 eV": 23, "1 eV": 24, "1.25 eV": 22, "1.5 eV": 16, "2 eV": 9.6, "3 eV": 7.6, "5 eV": 7.0}, "plasmonic_quality_−ε1/ε2_at_633_nm": 0.31, "colour_CIELAB": {"L*": 73, "a*": 4, "b*": 9, "C*": 9}, "sunlight_absorbed_by_an_opaque_piece_percent": 46, "daylight_through_a_10_nm_film_percent": 44, "width_of_hyperbolic_range_eV": 0.0, "absorption_of_a_small_sphere_in_water_um2_per_um3": {"400 to 700 nm": 25, "700 to 1350 nm": 6.8}, "mean_interband_ε2_from_800_to_2500_nm": 23}, "ground_state": {"method": "r²SCAN", "program": "dft", "energy_above_hull_meV_per_atom": 0, "magnetic_order": "none"}, "notes_on_the_results": {"notes": ["The free electrons' plasma energy is 4.24 eV (5.3 along a, 4.1 along b and 3.0 along c). The plasmon is given for light polarised along a, where the crystal conducts best. That polarisation's ε₁ first rises through zero at 2.79 eV, but with an ε₂ of 4.4 that is too damped to count as a plasmon. With such a loss a zero counts only if its width is under a fifth of its energy, and this one's width is 0.85 eV. The lowest zero that is sharp, or has little loss, is the plasmon at 13.15 eV.", "For light polarised along a, the ε₂ of the transitions between bands is already over 1 at 0.3 eV, the lowest energy that is looked at, so no onset is given. A clear window, in which it stays under 1 just above the plasmon, is looked for only where the plasmon lies under 5 eV.", "At 633 nm, by axis, ε is −7.9 + 9.1i along a, −5.9 + 11i along b and 4.0 + 11i along c. Depending on the polarisation, it reflects 64% along a, 58% along b and 39% along c, a contrast of 25 points.", "Between 0.5 and 5 eV, a small sphere of it in water absorbs with its most prominent peak at 2.67 eV, where its cross-section for each volume is 34 μm² per μm³ and ε is −1.6 + 4.5i for the polarisation that absorbs most. By 5 eV that cross-section has risen further, to 56. The sphere's plasmon needs ε₁ near −3.5 and a small ε₂.", "From 0.77 eV to 2.88 eV, ε₁ is negative for one polarisation and positive for another, and that is the widest of several such stretches. But to count as hyperbolic it has to be larger in size than ε₂ in both, and no such range is 0.05 eV wide. Within that stretch it comes nearest at 2.52 eV, where ε is −3.4 + 5.9i along a, −1.6 + 9.7i along b and 5.5 + 9.2i along c."]}, "run_times": {"this_property": ["r²SCAN single point with independent-particle optics (8 atoms, 320 k-points, 64 empty bands): 15 min on 4 vCPUs (AMD EPYC)."]}}